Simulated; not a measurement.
{"formula": "C12H12FNO3", "space_group": "P-1", "property": "electric field gradients and quadrupole couplings", "method": {"name": "r²SCAN+rVV10", "program": "dft", "known_error": "In our tests on 74 crystals, 83 quadrupole couplings of various elements lay typically 10% from the measured ones, and within 25% four times in five, though small ones can be far off."}, "notes": ["The gradients are for atoms at rest. Vzz is the tensor's principal value of largest size. A coupling is the size of eQVzz/h, for the isotope's tabulated quadrupole moment Q (Stone, IAEA, INDC(NDS)-0833, 2021). A site's number counts its element's sites in the structure's order.", "Our tests had no ²H, and no ¹⁴N in a molecule. Where water or a CH₃, NH₃ or NH₄ group turns, a measured coupling is an average, and can be far smaller.", "The remaining notes are on the crystal's structure and ground state.", "In a crystal of molecules, the gap in r²SCAN+rVV10 was typically 35 to 45% narrower than by G₀W₀ in our tests."], "caution": "Some of these results are doubtful; see the notes after them.", "structure": {"cell": {"a": 7.55, "b": 7.578, "c": 9.696, "alpha": 98.79, "beta": 107.46, "gamma": 92.06}, "sites": [["C", "2i", 0.0042, 0.0204, 0.2916], ["C", "2i", 0.0306, 0.7859, 0.0479], ["C", "2i", 0.126, 0.596, 0.3857], ["C", "2i", 0.1409, 0.1962, 0.928], ["C", "2i", 0.1533, 0.0788, 0.8066], ["C", "2i", 0.1775, 0.0042, 0.2689], ["C", "2i", 0.1855, 0.8869, 0.1455], ["C", "2i", 0.3023, 0.7118, 0.4688], ["C", "2i", 0.3335, 0.5933, 0.8211], ["C", "2i", 0.3626, 0.2101, 0.4859], ["C", "2i", 0.4714, 0.6921, 0.4279], ["C", "2i", 0.475, 0.5636, 0.2997], ["H", "2i", -0.0116, 0.1097, 0.3847], ["H", "2i", 0.0249, 0.6207, 0.4446], ["H", "2i", 0.0437, 0.6946, 0.9548], ["H", "2i", 0.07, 0.6255, 0.275], ["H", "2i", 0.1512, 0.4545, 0.3723], ["H", "2i", 0.19, 0.6272, 0.7871], ["H", "2i", 0.2626, 0.2745, 1.0054], ["H", "2i", 0.2862, 0.0631, 0.7873], ["H", "2i", 0.24, 0.2256, 0.521], ["H", "2i", 0.3631, 0.5368, 0.9217], ["H", "2i", 0.427, 0.7128, 0.8378], ["H", "2i", 0.4649, 0.085, 0.3364], ["O", "2i", 0.3021, 0.8253, 0.5763], ["O", "2i", 0.339, 0.4843, 0.2047], ["O", "2i", 0.3494, 0.4632, 0.7022], ["N", "2i", 0.3428, 0.0987, 0.3617], ["F", "2i", 0.3534, 0.8741, 0.1231]], "relaxed_in": "r²SCAN+rVV10", "starting_structure": "a measured one from the Crystallography Open Database"}, "values": {"sites": {"C1": {"Vzz_1e21_V_per_m2": 2.41, "asymmetry": 0.39}, "C2": {"Vzz_1e21_V_per_m2": 2.39, "asymmetry": 0.32}, "C3": {"Vzz_1e21_V_per_m2": 0.82, "asymmetry": 0.76}, "C4": {"Vzz_1e21_V_per_m2": 3.09, "asymmetry": 0.2}, "C5": {"Vzz_1e21_V_per_m2": 2.96, "asymmetry": 0.08}, "C6": {"Vzz_1e21_V_per_m2": -2.44, "asymmetry": 0.35}, "C7": {"Vzz_1e21_V_per_m2": 4.4, "asymmetry": 0.82}, "C8": {"Vzz_1e21_V_per_m2": 4.59, "asymmetry": 0.29}, "C9": {"Vzz_1e21_V_per_m2": 4.83, "asymmetry": 0.04}, "C10": {"Vzz_1e21_V_per_m2": 3.62, "asymmetry": 0.82}, "C11": {"Vzz_1e21_V_per_m2": 0.42, "asymmetry": 0.39}, "C12": {"Vzz_1e21_V_per_m2": -3.32, "asymmetry": 0.8}, "H1": {"Vzz_1e21_V_per_m2": 2.87, "asymmetry": 0.06, "isotope": "2H", "quadrupole_coupling_size_MHz": 0.198, "highest_NQR_line_MHz": 0.152}, "H2": {"Vzz_1e21_V_per_m2": 2.87, "asymmetry": 0.03, "isotope": "2H", "quadrupole_coupling_size_MHz": 0.198, "highest_NQR_line_MHz": 0.15}, "H3": {"Vzz_1e21_V_per_m2": 2.94, "asymmetry": 0.06, "isotope": "2H", "quadrupole_coupling_size_MHz": 0.203, "highest_NQR_line_MHz": 0.155}, "H4": {"Vzz_1e21_V_per_m2": 2.79, "asymmetry": 0.04, "isotope": "2H", "quadrupole_coupling_size_MHz": 0.193, "highest_NQR_line_MHz": 0.146}, "H5": {"Vzz_1e21_V_per_m2": 2.85, "asymmetry": 0.04, "isotope": "2H", "quadrupole_coupling_size_MHz": 0.197, "highest_NQR_line_MHz": 0.15}, "H6": {"Vzz_1e21_V_per_m2": 2.83, "asymmetry": 0.1, "isotope": "2H", "quadrupole_coupling_size_MHz": 0.195, "highest_NQR_line_MHz": 0.151}, "H7": {"Vzz_1e21_V_per_m2": 2.82, "asymmetry": 0.04, "isotope": "2H", "quadrupole_coupling_size_MHz": 0.195, "highest_NQR_line_MHz": 0.148}, "H8": {"Vzz_1e21_V_per_m2": 2.91, "asymmetry": 0.05, "isotope": "2H", "quadrupole_coupling_size_MHz": 0.201, "highest_NQR_line_MHz": 0.153}, "H9": {"Vzz_1e21_V_per_m2": 2.79, "asymmetry": 0.06, "isotope": "2H", "quadrupole_coupling_size_MHz": 0.193, "highest_NQR_line_MHz": 0.148}, "H10": {"Vzz_1e21_V_per_m2": 2.72, "asymmetry": 0.08, "isotope": "2H", "quadrupole_coupling_size_MHz": 0.188, "highest_NQR_line_MHz": 0.145}, "H11": {"Vzz_1e21_V_per_m2": 2.78, "asymmetry": 0.09, "isotope": "2H", "quadrupole_coupling_size_MHz": 0.192, "highest_NQR_line_MHz": 0.148}, "H12": {"Vzz_1e21_V_per_m2": 2.88, "asymmetry": 0.14, "isotope": "2H", "quadrupole_coupling_size_MHz": 0.199, "highest_NQR_line_MHz": 0.156}, "O1": {"Vzz_1e21_V_per_m2": -16.4, "asymmetry": 0.05, "isotope": "17O", "quadrupole_coupling_size_MHz": 10.1, "highest_NQR_line_MHz": 3.04}, "O2": {"Vzz_1e21_V_per_m2": -14.6, "asymmetry": 0.11, "isotope": "17O", "quadrupole_coupling_size_MHz": 9.02, "highest_NQR_line_MHz": 2.7}, "O3": {"Vzz_1e21_V_per_m2": 16.3, "asymmetry": 0.44, "isotope": "17O", "quadrupole_coupling_size_MHz": 10.1, "highest_NQR_line_MHz": 2.92}, "N": {"Vzz_1e21_V_per_m2": -4.62, "asymmetry": 0.91, "Vzz_axis": "at 88° to the line to its nearest atom, an H", "isotope": "14N", "quadrupole_coupling_size_MHz": 2.29, "highest_NQR_line_MHz": 2.23}, "F": {"Vzz_1e21_V_per_m2": 27.3, "asymmetry": 0.13}}}, "ground_state": {"method": "r²SCAN+rVV10", "program": "dft", "energy_above_hull_meV_per_atom": 242, "magnetic_order": "none"}, "notes_on_the_results": {"notes": ["By Löwdin's projections, N's p orbital along the axis of Vzz holds 1.50 electrons, and the two across it 1.25 each on average. These counts move charge from anions to cations, so they compare only between sites with like neighbours, and to about 0.03 electron. In our tests such counts followed large changes of a gradient, but not always those of about 10%.", "Where the asymmetry is near 1, Vzz's sign and axis say little.", "The remaining notes are on the crystal's structure and ground state.", "Its volume ends 6% smaller than in the measured structure from which it began. The calculation leaves out thermal and zero-point expansion."]}, "run_times": {"this_property": ["r²SCAN+rVV10 single point with electric field gradients (58 atoms, 96 k-points): 24 s on 16 vCPUs (Intel Xeon).", "r²SCAN+rVV10 single point (58 atoms, 96 k-points): 69 s on 16 vCPUs (Intel Xeon).", "Together these used 25 vCPU-minutes."]}}